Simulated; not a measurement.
{"formula": "Pr5C2Cl9", "space_group": "P-1", "property": "large polarons", "method": {"name": "r²SCAN, by Fröhlich's model and Feynman's solution of it, from the band masses, the Born charges and the vibrations at Γ", "program": "our DFT code", "known_error": "In our tests on six simple semiconductors and halides, the electrons' coupling lay within 20% of the value that follows from measurements in five (listed by Devreese, arXiv:cond-mat/0004497) and was half of it in CuCl (whose measured phonon we took from memory), and holes, edges of d or f bands and compounds of Pb, Bi or Po weren't tested; none of those tests used our PAW files with 4f in the core."}, "notes": ["The remaining notes are on the crystal's structure and ground state.", "Pr is calculated as trivalent, with its 4f electrons held in the core, so their moment and levels are left out. Its PAW file is pslibrary's, regenerated with an added f projector that was set by agreement with VASP.", "The gap of a halide in r²SCAN is typically 25 to 35% too narrow, by our tests."], "caution": "Some of these results are doubtful; see the notes after them.", "values": {"electron_frohlich_coupling": null, "electron_polaron_binding_meV": null, "electron_polaron_mass_m_e": null, "hole_frohlich_coupling": null, "hole_polaron_binding_meV": null, "hole_polaron_mass_m_e": null, "mean_longitudinal_polar_phonon_meV": null}, "structure": {"cell": {"a": 8.578, "b": 8.668, "c": 12.06, "alpha": 84.41, "beta": 85.12, "gamma": 61.18}, "sites": [["Pr", "2i", 0.102, 0.2033, 0.5029], ["Pr", "2i", 0.1334, 0.7697, 0.7694], ["Pr", "2i", 0.2036, 0.1858, 0.9966], ["Pr", "2i", 0.2273, 0.429, 0.243], ["Pr", "2i", 0.3943, 0.9027, 0.2812], ["C", "2i", 0.1406, 0.1997, 0.3097], ["C", "2i", 0.1697, 0.1903, 0.1908], ["Cl", "1a", 0, 0, 0], ["Cl", "1f", 0.5, 0, 0.5], ["Cl", "2i", 0.0804, 0.8414, 0.2714], ["Cl", "2i", 0.1626, 0.3655, 0.7595], ["Cl", "2i", 0.1776, 0.5516, 0.0058], ["Cl", "2i", 0.2174, 0.8303, 0.5323], ["Cl", "2i", 0.2196, 0.46, 0.4777], ["Cl", "2i", 0.4007, 0.9053, 0.7766], ["Cl", "2i", 0.4573, 0.8274, 0.0524], ["Cl", "2i", 0.489, 0.4827, 0.7306]], "relaxed_in": "r²SCAN", "starting_structure": "a measured one from the Crystallography Open Database"}, "ground_state": {"method": "r²SCAN", "program": "our DFT code", "energy_above_hull_meV_per_atom": 0, "magnetic_order_without_4f_moments": "none"}, "notes_on_the_results": {"notes": ["A vibration at Γ is too near zero to tell whether the crystal would distort. It lies at 16i cm⁻¹, and its kinetic energy is 72% Cl and 27% Pr. The model can't be solved with that vibration. ε∞, which doesn't depend on the vibrations, is 4.90."]}, "run_times": {"this_property": ["Our DFT code, r²SCAN DFPT Γ-point phonons, permittivity and Born charges with their ground state (32 atoms, 24 k-points, 144-point k-mesh for the field's response in a reduced basis): 57 min on 16 vCPUs (AMD EPYC).", "Our DFT code, r²SCAN single point with band energies, 7 runs (32 atoms, 18 k-points): from 11 s (bands at 7 k-points) to 2.2 min (bands at 189 k-points) on 16 vCPUs (Intel Xeon), summing to 6.9 min.", "Together these used 17 vCPU-hours."]}}